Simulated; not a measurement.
{"formula": "C6H18N2O6S2Zn", "space_group": "C2/c", "property": "surface energy and band edges", "of": {"face": "(1 1 -1)", "terminations": ["H (out of H2O2), with H at 0.32 Å, HN at 0.70 Å, H (out of H2O2) at 0.98 Å, CH4 (out of CH4S) at 1.36 Å, C (out of CO) at 1.75 Å, CH4N (out of ZnCH4NSO) at 2.08 Å, H at 2.57 Å, CH2 (out of CH2O) at 2.72 Å and C2H3 at 3.03 Å beneath it as cut", "O (out of CH2O), with ZnSO (out of ZnCH4NSO) at 0.63 Å, O at 0.83 Å, O (out of CO) at 0.98 Å, S (out of CH4S) at 1.29 Å, HO2 (out of H2O2) at 1.85 Å, H at 2.20 Å, HN at 2.59 Å, HO2 (out of H2O2) at 2.82 Å and CH4S at 3.26 Å beneath it as cut"]}, "method": {"name": "r²SCAN+rVV10 on a slab", "program": "dft"}, "notes": ["The cut isn't flat, but goes round some atoms.", "The cut breaks 1.8 Zn–O (1.96 Å) bonds per nm², besides 5.4 H···O (1.72 to 1.81 Å) hydrogen bonds, for the two new faces together.", "The slab's two sides differ, so its energy and stress are their means, and any pair of numbers is in the order of the terminations.", "The slab is bare and stoichiometric. A learned potential (PET-OMat) chose its cut.", "The remaining notes are on the crystal's structure and ground state.", "The gap in r²SCAN+rVV10 is typically 20 to 30% too narrow, by our tests."], "caution": "Some of these results are doubtful; see the notes after them.", "structure": {"cell": {"a": 20.112, "b": 8.481, "c": 8.037, "beta": 107.83}, "sites": [["N", "8f", 0.0903, 0.1403, 0.0031], ["H", "8f", 0.0474, 0.1986, 0.019], ["H", "8f", 0.0856, 0.1418, 0.8703], ["H", "8f", 0.0901, 0.0247, 0.0461], ["H", "8f", 0.1319, 0.1773, 0.3422], ["H", "8f", 0.1459, 0.3487, 0.0888], ["H", "8f", 0.1959, 0.0516, 0.3071], ["H", "8f", 0.1961, 0.1925, 0.0444], ["H", "8f", 0.2113, 0.3985, 0.413], ["H", "8f", 0.2245, 0.2027, 0.6532], ["Zn", "4e", 0, 0.4728, 0.25], ["C", "8f", 0.1557, 0.2222, 0.1043], ["C", "8f", 0.1776, 0.174, 0.2951], ["C", "8f", 0.2341, 0.2818, 0.4077], ["O", "8f", 0.0182, 0.3339, 0.4545], ["O", "8f", 0.0849, 0.4206, 0.75], ["O", "8f", 0.0898, 0.1497, 0.6601], ["S", "8f", 0.0908, 0.3181, 0.5968]], "relaxed_in": "r²SCAN+rVV10", "starting_structure": "a measured one from the Crystallography Open Database", "slab": {"atoms": 210, "thickness_A": 17.5, "surface_cell": {"a": 11.68, "b": 10.91, "gamma": 118.4}}}, "values": {"mean_surface_energy_J_per_m2": null, "ionisation_energy_eV": null, "electron_affinity_eV": null}, "ground_state": {"method": "r²SCAN+rVV10", "program": "dft", "energy_above_hull_meV_per_atom": 134, "magnetic_order": "none"}, "notes_on_the_results": {"notes": ["As cut, the slab has an electric field inside, from a polar cut or from charge that passes between its sides, and it wasn't relaxed. Another termination of this face needn't have one. Such a field tilts a slab's levels, and makes its energy depend on its thickness. So its figures are unreliable, and none is given as a value.", "The remaining notes are on the crystal's structure and ground state.", "Its volume ends 5% smaller than in the measured structure from which it began. The calculation leaves out thermal and zero-point expansion."], "on_the_method": {"known_error": "None applies, since it gives no value."}}, "run_times": {"this_property": ["The learned potential PET-OMat, first guess at the structure, which DFT may not use (70 atoms): 33 s on 4 vCPUs (AMD EPYC).", "The learned potential PET-OMat, screening and relaxations of candidate slabs, 8 runs: from 11 s (at most 128 atoms) to 13 min (at most 200 atoms, 1 face) on 16 vCPUs, summing to 47 min.", "r²SCAN+rVV10 single point, 19 runs: from 9 s (70 atoms, 3×3×3 k-mesh) to 8.4 min (210 atoms, 25 k-points, cell with vacuum) on 16 vCPUs, summing to 42 min.", "r²SCAN+rVV10 relaxation in a fixed cell, 4 runs (cell with vacuum): from 43 s (140 atoms, 4 k-points, 12 steps) to 7.5 min (210 atoms, 20 k-points, 21 steps) on 16 vCPUs, summing to 11 min.", "HSE06 single point with band energies (70 atoms, 9 k-points, bands at 1 k-point): 21 s on 16 vCPUs (Intel Xeon).", "r²SCAN+rVV10 single point with band energies, 2 runs (70 atoms, bands at 1 k-point): 7 s (15 k-points) and 8 s (9 k-points) on 16 vCPUs (AMD EPYC).", "HSE06 single point (140 atoms, 6 k-points, cell with vacuum): 4.5 min on 16 vCPUs (AMD EPYC).", "Together these used 28 vCPU-hours.", "These runs were for 6 cuts of its faces together."]}}